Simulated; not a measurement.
{"film": "amorphous Sc₂O₃", "guest": "Sr", "charge": "+2", "method": "Plane-wave PAW DFT in our DFT code, at Γ, in fixed periodic cells with one added atom of the guest. Many starts were proposed by a learned potential, and r²SCAN found every structure here, with a cutoff of 330 eV, coarse grids and a held total spin. Energies are single points at those structures, with a free spin and the program's search for lower electronic states, in r²SCAN, r²SCAN+rVV10 and PBEsol at 570 eV, and in HSE06 and DD-PBE0 at 510 eV. (The cutoffs are smooth, and the program's warnings quote their upper ends, 10% higher.) Another method may prefer another site, spin or path than r²SCAN's. DD-PBE0 is PBE0 with 1/ε∞ of exact exchange, here 0.23. A full shell with a wide gap was tested for a magnetic state only in r²SCAN. There is no spin–orbit coupling, and no thermal or zero-point term. A cell's highest filled and lowest empty Kohn–Sham levels are given where they lie at the guest, shifted for its images, which can put them outside the gap.", "cells": "The film is modelled by 6 periodic cells, with no surface, which were chosen from 11 for a low energy and a wide gap. First the learned potential PET-MAD-S 1.6 quenched them from the melt at a median rate of about 300 K/ps, with springs to keep hot anions from pairing. r²SCAN, in an earlier build of our DFT code, then aged each by keeping whichever of over 100 local disturbances lowered it, and r²SCAN+rVV10 relaxed it to zero stress. This record uses 2 of them.", "check_against_measurements": "This film and charge haven't been checked. In the method's main check, which it missed, singly charged ions' barriers in SiO₂ and As₂Se₃ were about a quarter too low. Six looser comparisons were from 56% too low to 31% too high, and four disputed or doubtful measurements were missed by factors of 2 to 9.", "known_errors": "Cells' barriers scatter by a median 21% of their mean. A missed chain leaves a barrier too high, and a missed site too low. Searched twice as hard from another seed, 11 barriers under 2.8 eV moved by a mean of 7% (37% at worst). Higher ones are usually too high: 11 moved by a mean of 12% (39% at worst), mostly downwards. The RPA, at r²SCAN's structures, differed from 113 full shells' barriers by a mean of 4%, and VASP's r²SCAN from 14 barriers by 1%. In cells four times as large, 9 barriers at charge +1 moved by a mean of 1.4%, and 3 other saddles weren't found again. Real films have rarer and deeper traps, and other defects, than a few small cells do.", "film_alone": {"atoms_in_a_cell": {"O": 63, "Sc": 42}, "density_g_per_cm3": 3.88, "r²SCAN_permittivity_at_Γ_as_a_median_of_three_cells": {"static": 20.17, "optical": 4.29}, "gap_at_Γ_eV": {"r²SCAN": 4.35, "r²SCAN+rVV10": 4.34, "PBEsol": 3.83, "HSE06": 5.58, "DD-PBE0": 6.14}}, "definitions": "A cell's barrier is the highest top on the lowest chain of hops found that takes the guest from its lowest site to a site at least 10 Å away, and counts from the lowest site. The search, in r²SCAN, pulled the guest from the low sites in many directions, ran elastic bands between some of them, converged the saddles that mattered, and relaxed to both sides of each. The other methods were run only at the first site and r²SCAN's one or two highest tops, so they can miss their own highest. It's that atom's own barrier, with no field and no other defect. The charge is the whole cell's, and the barrier has no correction for its images. The film's strain energy is that of its atoms as they stand, with the guest taken away, over the untouched film. Its lasting change compares the last site with the first, each emptied and relaxed. Two of the film's atoms count as bonded up to 0.33 Å over their covalent radii's sum, unless both are Si, Ge, B or P and they share two or more N, O or C neighbours. A bond is listed as broken or made only if their distance also changes by over 0.5 Å, and a metal's contacts with metals, Si or Ge aren't listed.", "this_charge's_mean_energy_over_the_stablest_at_mid-gap_eV": {"r²SCAN": 0.0, "HSE06": 0.0}, "mean_barrier_eV": {"r²SCAN": 4.27, "r²SCAN+rVV10": 4.28, "PBEsol": 3.91, "HSE06": 4.33, "DD-PBE0": 4.32}, "methods_spread_percent_of_r²SCAN's": 10, "methods_agree_on_the_cells'_order": true, "rates": {"about": "log₁₀ of the rate a second of such a move, from each method's mean barrier, with an assumed prefactor of 10¹³ a second, no field, and the film and the charge unchanged. An error of 0.2 eV is 1.5 powers of ten at 400 °C.", "100 °C": {"r²SCAN": -44.7, "r²SCAN+rVV10": -44.8, "PBEsol": -39.8, "HSE06": -45.5, "DD-PBE0": -45.3, "r²SCAN's_slowest_and_fastest_cells": [-48.9, -40.5]}, "400 °C": {"r²SCAN": -19.0, "r²SCAN+rVV10": -19.0, "PBEsol": -16.3, "HSE06": -19.4, "DD-PBE0": -19.3, "r²SCAN's_slowest_and_fastest_cells": [-21.3, -16.7]}}, "by_cell": {"cell 1": {"search": "5 paths that a learned potential proposed, 291 pulls and 8 bands met 100 sites and 30 converged saddles, in 10,703 force calls, of which the last 4,595 gained little or nothing.", "barrier_eV": {"r²SCAN": 3.96, "r²SCAN+rVV10": 3.98, "PBEsol": 3.63, "HSE06": 4.01, "DD-PBE0": 4.01}, "r²SCAN": {"lowest_site": {"film's_bonds_changed": {"broken": {"Sc–O": 9}, "made": {"Sc–O": 8}}, "neighbours_Å": "O 2.42, O 2.46, O 2.47, O 2.50, O 2.52, O 2.65, O 2.80, O 3.11", "guest's_Bader_charge_e": 1.56, "cell's_moment_μB": 0, "film's_strain_energy_eV": 2.58, "atoms_within_3.6_Å_of_the_guest_xyz": "O 0.33 -1.04 -2.16; O -2.39 -0.42 -0.42; O 1.40 1.74 1.06; O 1.95 0.99 -1.23; O -0.17 -1.28 2.16; O 2.29 -1.30 0.27; O -0.81 2.37 -1.25; Sc 1.22 2.76 -0.73; O 0.10 -3.11 0.00; Sc 1.55 -2.46 -1.35; Sc -2.38 1.08 -1.92; Sc 3.16 0.57 0.57; Sc -1.82 -2.38 1.32; O -1.91 1.90 1.89; Sc -1.06 0.39 3.15; Sc 1.68 -2.39 1.85; Sc 1.88 0.02 -2.94"}, "highest_top": {"distance_from_the_lowest_site_Å": 6.9, "film's_bonds_changed_since_then": {"broken": {"Sc–O": 12}, "made": {"Sc–O": 12}}, "neighbours_Å": "O 2.16, O 2.31, O 2.55, Sc 2.58, O 2.75, O 2.77, O 2.83, O 2.96", "guest's_Bader_charge_e": 1.55, "cell's_moment_μB": 0, "film's_strain_energy_eV": 4.3, "atoms_within_3.6_Å_of_the_guest_xyz": "O -0.52 2.09 0.19; O 1.39 -1.82 0.26; O 1.74 0.88 1.65; Sc -0.81 -2.19 -1.10; O 0.53 -1.40 -2.31; O -2.10 -0.63 -1.68; O -1.81 -2.09 0.63; O 2.58 0.76 -1.23; Sc 3.03 -0.47 0.50; Sc -2.03 1.76 1.74; Sc 0.92 2.75 1.46; O -1.31 0.14 3.05; O 0.62 1.56 -2.93; O -3.26 0.24 1.18; Sc 1.67 2.64 -1.60"}, "hops": [{"top_eV": 3.2, "neighbours_at_the_top_Å": "O 2.35, O 2.35, O 2.44, O 2.44, O 2.50, O 2.69", "next_site_eV": 2.38, "neighbours_there_Å": "O 2.28, O 2.38, O 2.41, O 2.49, O 2.64, O 2.78, O 2.89", "guest_moves_Å": 2.6, "film's_largest_move_Å": 2.5, "lesser_sites_passed": 2}, {"top_eV": 3.92, "neighbours_at_the_top_Å": "O 2.27, O 2.31, O 2.34, O 2.37, O 2.53, O 2.60, Sc 2.78, O 2.79, Sc 2.85, Sc 2.87, O 3.17", "next_site_eV": 3.13, "neighbours_there_Å": "O 2.31, O 2.33, O 2.34, O 2.35, O 2.39, O 2.59, Sc 2.87, Sc 2.88, O 3.17", "guest_moves_Å": 3.4, "film's_largest_move_Å": 2.0, "lesser_sites_passed": 3}, {"top_eV": 3.96, "neighbours_at_the_top_Å": "O 2.16, O 2.31, O 2.55, Sc 2.58, O 2.75, O 2.77, O 2.83, O 2.96", "next_site_eV": 2.03, "neighbours_there_Å": "O 2.27, O 2.27, O 2.31, O 2.50, O 2.51", "guest_moves_Å": 5.4, "film's_largest_move_Å": 1.4, "lesser_sites_passed": 3}, {"top_eV": 2.51, "top_is": "a site with next to no barrier beside it", "neighbours_at_the_top_Å": "O 2.27, O 2.33, O 2.34, O 2.36, O 2.53, O 2.99, O 3.13, O 3.13", "next_site_eV": 2.51, "neighbours_there_Å": "O 2.27, O 2.33, O 2.34, O 2.36, O 2.53, O 2.99, O 3.13, O 3.13", "guest_moves_Å": 0.8, "film's_largest_move_Å": 0.9}], "film's_bonds_changed_at_the_end": {"broken": {"Sc–O": 13}, "made": {"Sc–O": 11}}, "lasting_change_in_the_film_eV": -0.63}}, "cell 2": {"search": "5 paths that a learned potential proposed, 341 pulls and 13 bands met 201 sites and 50 converged saddles, in 18,230 force calls, of which the last 877 gained little or nothing.", "barrier_eV": {"r²SCAN": 4.58, "r²SCAN+rVV10": 4.59, "PBEsol": 4.19, "HSE06": 4.65, "DD-PBE0": 4.64}, "r²SCAN": {"lowest_site": {"film's_bonds_changed": {"broken": {"Sc–O": 36}, "made": {"Sc–O": 39}}, "neighbours_Å": "O 2.35, O 2.47, O 2.51, O 2.52, O 2.58, O 2.71, O 2.79, O 3.17", "guest's_Bader_charge_e": 1.57, "cell's_moment_μB": 0, "film's_strain_energy_eV": 1.96, "atoms_within_3.6_Å_of_the_guest_xyz": "O 1.18 -0.75 1.90; O -0.39 -0.87 -2.28; O -1.78 1.38 -1.11; O 0.96 1.56 -1.74; O -2.10 -0.39 1.44; O 1.20 2.27 0.89; O 2.28 -1.20 -1.07; Sc 1.42 -0.28 -2.76; Sc -0.28 3.10 -0.32; O -1.42 2.46 1.41; Sc -2.85 1.28 0.52; Sc 2.47 -2.01 0.98; Sc 2.31 0.96 2.26; O -0.85 -3.29 -0.04; Sc -2.28 -0.01 -2.55; Sc -2.51 -2.25 0.71; O 3.31 0.86 0.41; O -2.79 -1.65 -1.27"}, "highest_top": {"distance_from_the_lowest_site_Å": 6.7, "film's_bonds_changed_since_then": {"broken": {"Sc–O": 39}, "made": {"Sc–O": 38}}, "neighbours_Å": "O 2.26, O 2.29, O 2.41, O 2.51, O 2.52, O 2.64, O 2.72, Sc 2.88", "guest's_Bader_charge_e": 1.53, "cell's_moment_μB": 0, "film's_strain_energy_eV": 5.52, "atoms_within_3.6_Å_of_the_guest_xyz": "O -2.00 -0.94 -0.47; O 1.69 -1.14 -1.05; O -1.28 1.95 -0.60; O 0.60 -1.58 1.85; O -1.15 0.90 2.05; O 1.25 1.89 1.35; O 1.65 1.55 -1.50; Sc 0.57 0.16 2.82; Sc -0.16 1.79 -2.37; Sc 1.68 -2.57 0.39; Sc -0.72 2.76 1.30; Sc -3.17 0.59 -0.44; Sc -1.56 -2.63 -1.17; Sc 3.22 0.30 -0.89; O -0.92 0.24 -3.32; O -0.04 -3.49 -0.07"}, "hops": [{"top_eV": 4.08, "top_is": "the highest point of a pull or a band, as no saddle converged", "neighbours_at_the_top_Å": "O 2.29, O 2.29, O 2.47, O 2.49, O 2.64, O 2.82", "next_site_eV": 1.59, "neighbours_there_Å": "O 2.34, O 2.39, O 2.44, O 2.51, O 2.54, O 2.63, O 2.86, O 2.90", "guest_moves_Å": 4.3, "film's_largest_move_Å": 3.5, "lesser_sites_passed": 9}, {"top_eV": 4.39, "top_is": "the highest point of a pull or a band, as no saddle converged", "neighbours_at_the_top_Å": "O 2.15, O 2.40, O 2.51, O 2.57, O 2.60, O 2.62, Sc 2.69", "next_site_eV": 1.52, "neighbours_there_Å": "O 2.31, O 2.34, O 2.38, O 2.44, O 2.66, O 2.72, O 2.86, O 3.16", "guest_moves_Å": 4.6, "film's_largest_move_Å": 1.6, "lesser_sites_passed": 3}, {"top_eV": 2.37, "neighbours_at_the_top_Å": "O 2.27, O 2.28, O 2.38, O 2.44, O 2.72, O 2.77, Sc 2.80, Sc 2.83, O 3.07", "next_site_eV": 0.66, "neighbours_there_Å": "O 2.34, O 2.35, O 2.41, O 2.50, O 2.54, O 3.01, O 3.03, O 3.11, O 3.19", "guest_moves_Å": 3.6, "film's_largest_move_Å": 1.9, "lesser_sites_passed": 3}, {"top_eV": 4.36, "top_is": "the highest point of a pull or a band, as no saddle converged", "neighbours_at_the_top_Å": "O 2.30, O 2.31, O 2.50, O 2.51, O 2.52, O 2.61, O 2.99", "next_site_eV": 3.3, "neighbours_there_Å": "O 2.33, O 2.43, O 2.45, O 2.52, O 2.56, O 2.57, O 2.58", "guest_moves_Å": 2.2, "film's_largest_move_Å": 2.2, "lesser_sites_passed": 1}, {"top_eV": 4.58, "neighbours_at_the_top_Å": "O 2.26, O 2.29, O 2.41, O 2.51, O 2.52, O 2.64, O 2.72, Sc 2.88", "next_site_eV": 1.05, "neighbours_there_Å": "O 2.30, O 2.37, O 2.38, O 2.53, O 2.61, O 2.79, O 3.00, O 3.14", "guest_moves_Å": 3.3, "film's_largest_move_Å": 1.8, "lesser_sites_passed": 5}, {"top_eV": 4.26, "neighbours_at_the_top_Å": "O 2.23, O 2.39, O 2.43, O 2.45, O 2.45, O 2.56, O 2.85, Sc 3.04", "next_site_eV": 3.73, "neighbours_there_Å": "O 2.27, O 2.29, O 2.48, O 2.48, O 2.52, O 2.67, O 2.78, Sc 2.97, Sc 3.51", "guest_moves_Å": 4.0, "film's_largest_move_Å": 2.0, "lesser_sites_passed": 7}], "film's_bonds_changed_at_the_end": {"broken": {"Sc–O": 39}, "made": {"Sc–O": 40}}, "lasting_change_in_the_film_eV": 1.63}}}, "doubts": ["Some of these results are doubtful; see the notes after them."], "notes_on_the_results": {"doubts": ["In cell 2 the guest leaves the film damaged, so a lower way probably exists, which may be a collective one.", "In the single step over the highest top in cell 2, one of the film's atoms moves 1.6 Å, and the guest only 0.3 Å. That may be what frees the guest, or a lower chain may avoid it.", "The search in cell 2 was still finding lower chains or sites near its end."]}, "run_times": ["further relaxations at one charge, in r²SCAN at the searches' cutoff, in our DFT code, 2 runs (106 atoms): 44 to 64 s each on one H100.", "a stretch of the search for hops, in r²SCAN at the searches' cutoff, in our DFT code, 4 runs (106 atoms): 277 to 1,302 s each on one H100.", "searches for saddles and their ends with a learned potential, and not DFT, 4 runs (106 atoms): 291 to 460 s each on one shared H100.", "saddles from proposed paths, in r²SCAN at the searches' cutoff, in our DFT code, 2 runs (106 atoms): 78 to 101 s each on one H100.", "single points in r²SCAN, with the search for lower states, in our DFT code, 8 runs (105 to 106 atoms): 174 to 553 s each on 8 vCPUs (AMD EPYC 9755).", "single points in r²SCAN, then r²SCAN+rVV10, then PBEsol, with the search for lower states, in our DFT code, 6 runs (106 atoms): 152 to 200 s each on 8 vCPUs (AMD EPYC 9755).", "single points in HSE06, then DD-PBE0, with the search for lower states, in our DFT code, 6 runs (106 atoms): 15 to 16 s each on one H100.", "relaxations of the film with the guest taken out, in r²SCAN at the searches' cutoff, in our DFT code, 2 runs (105 atoms): 361 to 442 s each on 4 vCPUs (AMD EPYC 9755)."]}